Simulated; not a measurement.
{"material": "amorphous WO₃", "defect": "O vacancy", "method": "These results are calculated by density functional theory, in the hybrid HSE06 unless a key names another functional. The film is modelled by 6 periodic cells, with no surface, which were chosen from 7 for a low energy and a wide gap. First the learned potential PET-MAD-S 1.6 quenched them from the melt at about 70 K/ps, with springs to keep hot anions from pairing. r²SCAN then aged each by keeping whichever of over 100 local disturbances lowered it, and r²SCAN+rVV10 relaxed it to zero stress. Plain r²SCAN then relaxed its atoms once more. Each site is a random O atom of a cell. The film only relaxes about the defect, and isn't melted or annealed with it. The search can move the defect by a bond or more, and to another place at each charge. Our plane-wave PAW DFT code relaxed each charge at fixed volume and spin, first in r²SCAN (500 eV) from distorted starts and from the neighbouring charges' structures, and then in HSE06 (450 eV) from the best of those, at Γ. Spin–orbit coupling and zero-point motion are left out. Charged cells have Kumagai and Oba's correction, and vertical levels that of Gake et al., both in our own code, with the film's dielectric constants from perturbation theory in r²SCAN, at Γ in one to three of its cells. A carrier that is trapped away from the defect gets a point charge of its own, even in a neutral cell. Where such a neutral has one pair and no spin, the defect's point charge is shifted by the dipole of the ions' moves. With a distant carrier the correction is rough, and can be off by more than the error stated below.", "known_error": "In our tests, mostly on vacancies, H and main-group guests in oxides and nitrides, a site's thermodynamic level in HSE06 moved by 0.05 eV in VASP at the same structures (root mean square), by 0.2 in a cell four times as large, and by 0.2 with 60% more starts, which moved a mean of six sites by 0.1. Most hardly moved, and a few by 1 eV or more. Those starts moved HSE06's vertical levels by 0.4 eV, and formation energies in both HSE06 and r²SCAN by 0.2, apart from two sites in Si₃N₄. Where we compared them, HSE06's gaps of such cells lay from about 1.5 eV under measured ones (SiO₂ and AlN) to about 1 over (Nb₂O₅), so whether a level near an edge is in a real film's gap isn't settled.", "check_against_measurements": "In HSE06, eleven vertical levels in amorphous oxides were 0.9 eV from measured absorption, photoemission and detrapping energies (root mean square), which misses our bar of 0.6, though an absorption also has the attraction that these leave out. The error in a change was 1.2 eV, against 2.1 for predicting none. HSE06's thermodynamic levels in two silicate glasses failed against redox potentials in melts: under 80% of pairs were in order, and changes were worse than predicting none. A melt compensates each charge and these cells don't, and the errors follow the defect's charge, by about 1 eV for each unit.", "definitions": "A level is the Fermi level at which two relaxed charges are equal in energy, whatever barrier lies between them. A vertical level keeps the atoms of its first charge, and has no attraction between electron and hole. Each method's edges are its own highest filled and lowest empty levels of the same cell with nothing added. They can be tail states, and they and the film's own traps can lie on the miscoordinated atoms that a fast quench leaves. U is the level at which a charge gains an electron less that at which it loses one. It is given only at sites where every carrier is on or beside the defect, so its mean needn't be the difference of the mean levels. A carrier counts as spread if under about half of it lies in a sphere of 15 atoms' volume. So small a cell can't hold a shallow, hydrogen-like state. A state with no unpaired electron is spin-restricted. Some vertical levels' final states were also tried with two unpaired electrons, of parallel or opposed spins, and the lowest that is on or beside the defect counts. Each method has its own state of each charge, which is the lowest that it found before any correction, except that one with a spread carrier has to be 0.7 eV lower to count, and one with a carrier trapped elsewhere 0.5 eV. Charges that weren't tried can be lower, as the film itself can trap further carriers. A bond is any contact within 0.45 Å of the covalent radii's sum that no third atom bridges at over 80°. But two cations, or two anions, that have two N or O neighbours in common count as bonded only if they share a filled orbital near the gap. Formation energies have the Fermi level at the method's own valence edge, and exchange atoms with O₂ molecules. They leave out what the glass itself gained, where undoing the defect shows a gain. That as first relaxed is of the vacancy where it was made, with no search. An atom's spin or share is that in its Voronoi cell. Where a state lists contacts between the film's cations, two that have an N or O neighbour in common appear only if they share a filled orbital near the gap. A real bond can be missing from that list.", "charges_tried": ["+2", "+1", "0", "−1", "−2"], "site": "3 of 6", "place_angstrom": [14.06, 10.79, 16.21], "bonds_of_the_O_that_was_there_in_r2scan": "W at 1.86, W at 1.96 Å", "the_host_cells_atoms_by_number_of_bonds_in_r2scan": {"O": {"1": 17, "2": 60, "3": 4}, "W": {"5": 13, "6": 14}}, "structure_before_relaxing_made_from_the_r2scan_host": {"lattice_angstrom": [[13.076, 2.743, 0.456], [2.852, 10.944, 2.184], [0.395, 2.059, 14.539]], "positions_angstrom": {"O1": [8.55, 12.13, 15.22], "O2": [10.51, 5.98, 4.17], "O3": [5.85, 3.83, 6.12], "O4": [2.91, 10.72, 3.11], "O5": [12.76, 9.62, 3.88], "O6": [4.72, 9.64, 12.73], "O7": [7.08, 9.39, 11.33], "O8": [12.87, 6.83, 3.3], "O9": [10.05, 4.89, 6.62], "O10": [13.39, 7.77, 11.85], "O11": [3.62, 7.99, 7.64], "O12": [4.78, 4.95, 12.53], "O13": [14.14, 7.93, 5.31], "O14": [7.73, 2.81, 4.44], "O15": [4.32, 8.75, 2.22], "O16": [5.36, 11.27, 7.78], "O17": [4.28, 4.92, 7.91], "O18": [10.1, 7.51, 7.58], "O19": [7.68, 4.61, 8.01], "O20": [5.98, 8.4, 14.82], "O21": [10.49, 11.22, 4.57], "O22": [10.87, 10.92, 14.27], "O23": [13.02, 7.49, 15.55], "O24": [7.53, 10.27, 8.55], "O25": [6.2, 11.68, 1.29], "O26": [10.71, 8.49, 5.16], "O27": [15.04, 8.64, 7.47], "O28": [14.76, 5.8, 6.96], "O29": [2.77, 11.97, 0.78], "O30": [8.43, 6.86, 5.55], "O31": [8.42, 12.11, 6.99], "O32": [10.35, 10.4, 7.93], "O33": [9.4, 5.57, 13.91], "O34": [11.16, 7.65, 13.64], "O35": [6.84, 6.98, 10.2], "O36": [11.23, 9.99, 1.83], "O37": [4.05, 6.64, 10.38], "O38": [4.61, 10.13, 0.04], "O39": [5.66, 3.57, 2.86], "O40": [11.34, 9.56, 16.38], "O41": [10.44, 7.19, 16.1], "O42": [0.83, 9.67, 4.92], "O43": [7.0, 10.67, 13.68], "O44": [9.21, 9.17, 3.04], "O45": [5.45, 9.0, 9.21], "O46": [8.83, 9.38, 15.59], "O47": [13.3, 12.42, 14.07], "O48": [3.81, 6.3, 5.14], "O49": [15.44, 7.12, 3.03], "O50": [1.76, 12.27, 4.91], "O51": [2.87, 2.23, 1.25], "O52": [5.73, 6.54, 6.66], "O53": [5.84, 4.56, 9.98], "O54": [6.24, 2.3, 8.39], "O55": [7.56, 7.81, 7.87], "O56": [4.88, 6.03, 2.67], "O57": [3.48, 8.89, 4.68], "O58": [11.6, 9.11, 10.33], "O59": [13.94, 6.94, 9.09], "O60": [14.42, 9.64, 10.0], "O61": [1.92, 9.33, 0.82], "O62": [5.92, 7.24, 12.45], "O63": [7.08, 13.35, 13.02], "O64": [12.45, 8.51, 8.16], "O65": [5.74, 9.25, 6.57], "O66": [8.31, 8.07, 13.43], "O67": [9.14, 8.62, 9.79], "O68": [13.09, 9.58, 13.94], "O69": [2.41, 6.97, 3.1], "O70": [7.97, 9.53, 5.87], "O71": [7.37, 4.7, 1.19], "O72": [2.16, 5.14, 13.46], "O73": [3.77, 3.1, 4.56], "O74": [3.19, 10.45, 9.34], "O75": [5.96, 7.81, 4.36], "O76": [6.43, 11.79, 5.38], "O77": [2.98, 10.42, 6.64], "O78": [14.33, 4.87, 4.31], "O79": [12.19, 6.49, 6.43], "O80": [4.96, 5.92, 14.9], "W81": [13.32, 8.36, 10.1], "W82": [6.05, 2.9, 4.58], "W83": [6.25, 8.97, 13.02], "W84": [6.11, 3.97, 8.11], "W85": [6.86, 12.35, 14.35], "W86": [5.43, 5.96, 11.06], "W87": [10.3, 6.44, 6.01], "W88": [4.3, 7.65, 3.67], "W89": [3.29, 2.5, -0.5], "W90": [7.25, 8.71, 9.65], "W91": [13.79, 7.16, 7.08], "W92": [2.29, 10.52, 4.94], "W93": [5.59, 4.89, 1.45], "W94": [12.93, 7.74, 13.76], "W95": [9.77, 10.81, 15.77], "W96": [3.7, 6.34, 6.94], "W97": [1.13, 5.73, 3.07], "W98": [10.63, 8.91, 8.68], "W99": [15.82, 5.36, 3.66], "W100": [10.87, 9.71, 3.89], "W101": [6.96, 7.74, 6.19], "W102": [11.5, 5.9, 2.62], "W103": [9.32, 7.13, 14.56], "W104": [7.03, 10.77, 6.8], "W105": [12.69, 11.17, 15.01], "W106": [3.22, 10.26, 1.34], "W107": [4.17, 9.89, 8.09]}}, "gap_in_hse06_ev": 3.6, "gap_in_r2scan_ev": 2.44, "levels": [{"charges": "+2/+1", "above_valence_edge_in_hse06_ev": null, "below_conduction_edge_in_hse06_ev": null, "above_valence_edge_in_r2scan_ev": 2.06, "notes_on_hse06": ["Here there is no value, as our model of point charges can't reliably place the carriers of charge +1."]}, {"charges": "+1/0", "above_valence_edge_in_hse06_ev": null, "below_conduction_edge_in_hse06_ev": null, "above_valence_edge_in_r2scan_ev": 2.26, "notes_on_hse06": ["Here there is no value, as our model of point charges can't reliably place the carriers of charge +1."]}, {"charges": "0/−1", "above_valence_edge_in_hse06_ev": 3.26, "below_conduction_edge_in_hse06_ev": 0.34, "above_valence_edge_in_r2scan_ev": 2.38, "notes_on_hse06": ["Here a carrier lies mainly on the film's atoms beyond the defect's first neighbours at charge 0 and −1, in a trap that the film has anyway or that the defect made, or the defect has moved."]}, {"charges": "−1/−2", "above_valence_edge_in_hse06_ev": 3.34, "below_conduction_edge_in_hse06_ev": 0.25, "above_valence_edge_in_r2scan_ev": 2.48, "notes_on_hse06": ["Here a carrier lies mainly on the film's atoms beyond the defect's first neighbours at charge −1 and −2, in a trap that the film has anyway or that the defect made, or the defect has moved."]}, {"charges": "+2/0", "above_valence_edge_in_hse06_ev": 3.08, "below_conduction_edge_in_hse06_ev": 0.51, "above_valence_edge_in_r2scan_ev": 2.16, "notes_on_hse06": ["Here a carrier lies mainly on the film's atoms beyond the defect's first neighbours at charge 0, in a trap that the film has anyway or that the defect made, or the defect has moved."]}], "neutral_formation_energy_as_first_relaxed_in_hse06_ev": 4.29, "neutral_formation_energy_as_first_relaxed_in_r2scan_ev": 4.71, "states_in_hse06": [{"charge": "+2", "unpaired_electrons": 0, "lowest_of_the_charges_tried_at_fermi_levels": "unknown, as one charge has no reliable energy", "formation_energy_in_hse06_ev": -2.87, "formation_energy_in_r2scan_ev": -0.81, "correction_included_in_hse06_ev": 0.13, "O_atoms_that_moved_over_1.2_angstrom_and_may_have_moved_the_defect": 2, "unpaired_electrons_tried_in_either_method": [0], "starts": {"HSE06": 2, "r²SCAN": 7}, "largest_force_ev_per_angstrom": 0.026, "relaxed_positions_of_atoms_that_moved_over_0.15_angstrom": {"O1": [8.59, 12.1, 15.39], "O3": [5.75, 3.69, 6.27], "O4": [2.69, 10.63, 3.07], "O5": [13.51, 8.8, 1.72], "O9": [9.95, 4.92, 6.78], "O12": [4.79, 5.09, 12.64], "O14": [7.74, 2.74, 4.7], "O18": [10.11, 7.85, 7.22], "O19": [7.65, 4.42, 8.1], "O21": [10.87, 12.02, 3.93], "O22": [10.84, 11.0, 14.41], "O25": [6.32, 11.74, 1.38], "O26": [12.48, 9.59, 4.06], "O31": [8.36, 12.12, 6.85], "O32": [10.43, 10.58, 7.95], "O34": [11.21, 7.51, 13.63], "O36": [11.53, 10.53, 1.57], "O37": [4.12, 6.74, 10.5], "O38": [4.71, 10.18, 0.19], "O39": [5.89, 3.86, 3.07], "O44": [9.53, 9.49, 3.17], "O46": [8.7, 9.47, 15.94], "O47": [13.42, 12.19, 13.8], "O54": [6.1, 2.23, 8.6], "O56": [4.7, 6.06, 2.59], "O61": [1.97, 9.28, 0.66], "O62": [6.14, 7.24, 12.5], "O63": [7.2, 13.36, 13.17], "O66": [8.47, 8.16, 13.52], "O67": [9.14, 8.63, 9.63], "O69": [2.22, 7.0, 3.14], "O80": [5.01, 5.89, 15.08], "W84": [6.06, 3.89, 8.25], "W85": [6.96, 12.34, 14.47], "W94": [12.95, 7.59, 13.7], "W95": [9.81, 10.74, 15.96], "W98": [10.64, 9.03, 8.55], "W100": [11.12, 10.47, 3.3], "W105": [12.73, 11.06, 14.82]}}, {"charge": "+1", "unpaired_electrons": 1, "carriers": "bound, but perhaps away from the defect", "lowest_of_the_charges_tried_at_fermi_levels": "unknown, as one charge has no reliable energy", "formation_energy_in_r2scan_ev": 1.25, "O_atoms_that_moved_over_1.2_angstrom_and_may_have_moved_the_defect": 2, "atoms_with_most_spin": [{"atom": "W105", "spin": 0.57, "from_where_the_vacancy_was_made_angstrom": 1.9, "bonds": "O at 1.66, O at 1.93, O at 1.95, O at 2.01, O at 2.04, O at 2.71 Å"}], "other_minima": [{"uncorrected_energy_over_this_in_hse06_ev": -0.24, "unpaired_electrons": 1, "carriers": "some trapped elsewhere in the film"}], "unpaired_electrons_tried_in_either_method": [1], "starts": {"HSE06": 3, "r²SCAN": 13}, "largest_force_ev_per_angstrom": 0.03, "relaxed_positions_of_atoms_that_moved_over_0.15_angstrom": {"O1": [8.57, 12.07, 15.37], "O3": [5.81, 3.7, 6.21], "O4": [2.76, 10.68, 3.12], "O5": [13.66, 8.79, 1.71], "O18": [10.09, 7.81, 7.25], "O19": [7.66, 4.47, 8.09], "O21": [10.97, 12.04, 3.87], "O22": [10.92, 11.1, 14.32], "O26": [12.52, 9.59, 4.04], "O32": [10.43, 10.55, 7.99], "O36": [11.77, 10.64, 1.49], "O38": [4.69, 10.18, 0.19], "O39": [5.79, 3.75, 2.99], "O40": [11.36, 9.72, 16.41], "O44": [9.64, 9.6, 2.99], "O47": [13.69, 12.21, 13.68], "O54": [6.13, 2.25, 8.55], "O63": [7.21, 13.35, 13.17], "W85": [6.95, 12.33, 14.47], "W95": [9.92, 10.74, 15.79], "W100": [11.24, 10.51, 3.19], "W105": [12.88, 11.26, 14.77]}}, {"charge": "0", "unpaired_electrons": 0, "carriers": "some trapped elsewhere in the film", "lowest_of_the_charges_tried_at_fermi_levels": "unknown, as one charge has no reliable energy", "formation_energy_in_hse06_ev": 3.3, "formation_energy_in_r2scan_ev": 3.51, "correction_included_in_hse06_ev": 0.03, "O_atoms_that_moved_over_1.2_angstrom_and_may_have_moved_the_defect": 2, "trapped_pairs": [{"what": "a pair of electrons", "mainly_on": [{"atom": "W102", "share": 0.18, "from_where_the_vacancy_was_made_angstrom": 3.8, "bonds": "O at 1.77, O at 1.89, O at 1.89, O at 1.94, O at 1.99, O at 2.09 Å"}, {"atom": "W94", "share": 0.16, "from_where_the_vacancy_was_made_angstrom": 4.2, "bonds": "O at 1.75, O at 1.85, O at 1.88, O at 1.97, O at 1.99, O at 2.29 Å"}, {"atom": "W106", "share": 0.1, "from_where_the_vacancy_was_made_angstrom": 4.9, "bonds": "O at 1.67, O at 1.87, O at 1.87, O at 1.92, O at 2.03 Å"}]}], "other_minima": [{"uncorrected_energy_over_this_in_hse06_ev": 0.01, "unpaired_electrons": 2, "carriers": "some away from the defect"}, {"uncorrected_energy_over_this_in_hse06_ev": 0.03, "unpaired_electrons": 2}, {"uncorrected_energy_over_this_in_hse06_ev": 1.02, "unpaired_electrons": 2}], "unpaired_electrons_tried_in_either_method": [0, 2], "starts": {"HSE06": 6, "r²SCAN": 24}, "largest_force_ev_per_angstrom": 0.048, "relaxed_positions_of_atoms_that_moved_over_0.15_angstrom": {"O1": [8.55, 12.17, 15.43], "O3": [5.74, 3.66, 6.25], "O5": [13.48, 8.83, 1.75], "O6": [4.9, 9.57, 12.71], "O9": [9.9, 4.94, 6.84], "O12": [4.78, 5.1, 12.62], "O13": [13.99, 7.99, 5.33], "O14": [7.75, 2.74, 4.69], "O18": [10.13, 7.95, 7.14], "O19": [7.63, 4.38, 8.11], "O21": [10.93, 12.11, 3.97], "O22": [10.81, 11.09, 14.46], "O23": [12.94, 7.64, 15.55], "O26": [12.47, 9.63, 4.08], "O31": [8.37, 12.12, 6.79], "O32": [10.45, 10.66, 7.93], "O34": [11.21, 7.42, 13.61], "O36": [11.55, 10.62, 1.61], "O37": [4.15, 6.8, 10.51], "O38": [4.75, 10.07, 0.18], "O39": [5.88, 3.81, 3.04], "O40": [11.24, 9.74, 16.53], "O44": [9.51, 9.66, 3.21], "O46": [8.64, 9.55, 16.04], "O47": [13.39, 12.25, 13.83], "O49": [15.3, 7.17, 3.08], "O51": [2.76, 2.34, 1.25], "O54": [6.03, 2.22, 8.6], "O56": [4.71, 6.02, 2.6], "O58": [11.55, 9.21, 10.23], "O62": [6.21, 7.22, 12.49], "O63": [7.19, 13.36, 13.16], "O64": [12.46, 8.65, 8.08], "O66": [8.51, 8.17, 13.55], "O67": [9.17, 8.65, 9.57], "O69": [2.24, 6.99, 3.15], "O80": [5.0, 5.91, 15.06], "W83": [6.45, 9.0, 13.02], "W84": [6.02, 3.88, 8.24], "W85": [6.97, 12.33, 14.46], "W94": [12.95, 7.6, 13.7], "W95": [9.79, 10.78, 16.05], "W98": [10.65, 9.1, 8.51], "W100": [11.14, 10.56, 3.33], "W105": [12.69, 11.1, 14.83]}}, {"charge": "−1", "unpaired_electrons": 1, "carriers": "some trapped elsewhere in the film", "lowest_of_the_charges_tried_at_fermi_levels": "unknown, as one charge has no reliable energy", "formation_energy_in_hse06_ev": 6.56, "formation_energy_in_r2scan_ev": 5.89, "correction_included_in_hse06_ev": -0.02, "O_atoms_that_moved_over_1.2_angstrom_and_may_have_moved_the_defect": 2, "atoms_with_most_spin": [{"atom": "W97", "spin": 0.59, "from_where_the_vacancy_was_made_angstrom": 2.0, "bonds": "O at 1.82, O at 1.88, O at 1.91, O at 1.98, O at 1.98, O at 2.12 Å"}, {"atom": "W87", "spin": 0.35, "from_where_the_vacancy_was_made_angstrom": 6.1, "bonds": "O at 1.67, O at 1.86, O at 1.95, O at 1.95, O at 1.99 Å"}, {"atom": "W94", "spin": -0.31, "from_where_the_vacancy_was_made_angstrom": 4.2, "bonds": "O at 1.75, O at 1.85, O at 1.88, O at 1.96, O at 1.97, O at 2.30 Å"}, {"atom": "W106", "spin": -0.16, "from_where_the_vacancy_was_made_angstrom": 4.9, "bonds": "O at 1.67, O at 1.87, O at 1.88, O at 1.91, O at 2.00 Å"}], "other_minima": [{"uncorrected_energy_over_this_in_hse06_ev": -0.01, "unpaired_electrons": 3, "carriers": "some away from the defect"}, {"uncorrected_energy_over_this_in_hse06_ev": 0.18, "unpaired_electrons": 3}], "unpaired_electrons_tried_in_either_method": [1, 3], "starts": {"HSE06": 7, "r²SCAN": 27}, "largest_force_ev_per_angstrom": 0.042, "relaxed_positions_of_atoms_that_moved_over_0.15_angstrom": {"O1": [8.51, 12.11, 15.41], "O3": [5.79, 3.7, 6.23], "O5": [13.46, 8.84, 1.71], "O6": [4.91, 9.5, 12.57], "O7": [7.24, 9.28, 11.23], "O9": [9.88, 5.02, 6.85], "O13": [13.99, 7.98, 5.33], "O14": [7.76, 2.77, 4.62], "O18": [10.14, 8.07, 7.12], "O19": [7.68, 4.25, 8.16], "O20": [6.11, 8.32, 14.75], "O21": [10.87, 12.11, 3.96], "O22": [10.79, 11.07, 14.46], "O23": [12.93, 7.63, 15.58], "O26": [12.44, 9.66, 4.08], "O31": [8.4, 12.12, 6.79], "O32": [10.47, 10.73, 8.03], "O33": [9.41, 5.47, 13.8], "O34": [11.21, 7.46, 13.61], "O36": [11.52, 10.62, 1.58], "O37": [4.15, 6.73, 10.54], "O39": [5.85, 3.78, 3.01], "O40": [11.22, 9.7, 16.49], "O44": [9.5, 9.61, 3.18], "O46": [8.63, 9.51, 16.03], "O47": [13.38, 12.26, 13.81], "O54": [5.96, 2.17, 8.55], "O59": [13.77, 6.98, 9.12], "O62": [6.22, 7.14, 12.48], "O63": [7.17, 13.31, 13.15], "O64": [12.5, 8.72, 8.12], "O66": [8.52, 8.15, 13.53], "O67": [9.21, 8.6, 9.57], "O71": [7.42, 4.57, 1.11], "O79": [12.1, 6.55, 6.54], "W83": [6.48, 8.97, 12.84], "W84": [6.04, 3.83, 8.22], "W88": [3.96, 7.52, 3.57], "W90": [7.32, 8.5, 9.36], "W95": [9.76, 10.76, 16.03], "W97": [0.9, 5.57, 3.09], "W98": [10.68, 9.14, 8.53], "W100": [11.12, 10.56, 3.31], "W101": [6.81, 7.78, 5.81], "W103": [9.34, 6.98, 14.55], "W105": [12.69, 11.13, 14.82]}}, {"charge": "−2", "unpaired_electrons": 4, "carriers": "some trapped elsewhere in the film", "lowest_of_the_charges_tried_at_fermi_levels": "unknown, as one charge has no reliable energy", "formation_energy_in_hse06_ev": 9.9, "formation_energy_in_r2scan_ev": 8.37, "correction_included_in_hse06_ev": -0.06, "O_atoms_that_moved_over_1.2_angstrom_and_may_have_moved_the_defect": 3, "atoms_with_most_spin": [{"atom": "W97", "spin": 0.82, "from_where_the_vacancy_was_made_angstrom": 1.9, "bonds": "O at 1.88, O at 1.90, O at 1.91, O at 1.94, O at 1.99, O at 2.12 Å"}, {"atom": "W102", "spin": 0.62, "from_where_the_vacancy_was_made_angstrom": 3.9, "bonds": "O at 1.79, O at 1.91, O at 1.92, O at 1.92, O at 2.00, O at 2.06 Å"}, {"atom": "W105", "spin": 0.55, "from_where_the_vacancy_was_made_angstrom": 2.0, "bonds": "O at 1.67, O at 1.91, O at 1.93, O at 2.00, O at 2.05 Å"}, {"atom": "W91", "spin": 0.35, "from_where_the_vacancy_was_made_angstrom": 5.7, "bonds": "O at 1.67, O at 1.90, O at 1.92, O at 1.97, O at 2.10, O at 2.20 Å"}], "other_minima": [{"uncorrected_energy_over_this_in_hse06_ev": 0.2, "unpaired_electrons": 0}], "unpaired_electrons_tried_in_either_method": [0, 2, 4], "starts": {"HSE06": 2, "r²SCAN": 26}, "largest_force_ev_per_angstrom": 0.017, "relaxed_positions_of_atoms_that_moved_over_0.15_angstrom": {"O1": [8.44, 12.1, 15.43], "O2": [10.5, 5.9, 4.39], "O3": [5.81, 3.69, 6.23], "O5": [13.5, 8.78, 1.67], "O6": [4.89, 9.49, 12.5], "O7": [7.26, 9.26, 11.21], "O9": [9.77, 5.17, 7.03], "O13": [13.93, 7.96, 5.31], "O15": [4.15, 8.71, 2.17], "O18": [10.13, 8.17, 7.08], "O19": [7.68, 3.99, 8.21], "O20": [6.06, 8.32, 14.7], "O21": [10.95, 12.16, 3.88], "O22": [10.76, 11.01, 14.48], "O23": [12.9, 7.6, 15.59], "O26": [12.42, 9.67, 4.05], "O30": [8.4, 7.0, 5.42], "O31": [8.44, 12.11, 6.79], "O32": [10.5, 10.78, 8.13], "O34": [11.17, 7.49, 13.65], "O36": [11.66, 10.68, 1.49], "O37": [4.15, 6.72, 10.49], "O39": [5.8, 3.77, 2.99], "O40": [11.09, 9.64, 16.65], "O44": [9.53, 9.73, 3.08], "O46": [8.58, 9.48, 15.89], "O47": [13.44, 12.27, 13.63], "O54": [5.74, 2.11, 8.54], "O59": [13.74, 6.98, 9.15], "O61": [1.86, 9.43, 0.73], "O62": [6.19, 7.13, 12.45], "O63": [7.17, 13.33, 13.18], "O64": [12.5, 8.74, 8.1], "O66": [8.47, 8.12, 13.5], "O67": [9.22, 8.58, 9.55], "O70": [7.91, 9.55, 5.73], "O75": [5.93, 7.81, 4.21], "O79": [12.03, 6.57, 6.56], "W83": [6.46, 8.97, 12.81], "W84": [6.0, 3.76, 8.23], "W88": [3.94, 7.51, 3.53], "W90": [7.34, 8.48, 9.34], "W95": [9.76, 10.7, 16.0], "W97": [0.87, 5.58, 3.01], "W98": [10.7, 9.17, 8.54], "W100": [11.16, 10.62, 3.21], "W101": [6.82, 7.81, 5.77], "W102": [11.42, 5.75, 2.71], "W105": [12.72, 11.28, 14.77]}}]}